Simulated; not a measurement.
{"formula": "Ag2InAlO4", "space_group": "P-3m1", "property": "spin–orbit splittings at the band edges", "method": {"name": "r²SCAN with spin–orbit coupling", "program": "dft", "known_error": "In our tests on 11 semiconductors with no atom heavier than tellurium, r²SCAN's split-off energies were typically 5% under the measured ones (in Carrier and Wei, arXiv:cond-mat/0403409), while its gaps are usually too narrow, and its spin splittings have had only one test against measurement (Sakano et al., arXiv:1205.3005)."}, "notes": ["The bands, and so the gap, were made self-consistent with spin–orbit coupling, with no atom moved.", "The crystal has an inversion, which with time reversal keeps every level twofold, so no band's spins are split.", "Coordinates of k are in the reciprocal axes of the conventional cell.", "The remaining notes are on the crystal's structure and ground state.", "r²SCAN puts Cu's and Ag's filled d levels too high, so such a compound's gap is typically 0.8 to 1.5 eV too narrow, and can close."], "structure": {"cell": {"a": 3.071, "c": 12.557}, "sites": [["Ag", "2d", "1/3", "2/3", 0.2604], ["In", "1a", 0, 0, 0], ["Al", "1b", 0, 0, 0.5], ["O", "2d", "1/3", "2/3", 0.094], ["O", "2d", "1/3", "2/3", 0.4279]], "relaxed_in": "r²SCAN", "starting_structure": "a calculated one from the Open Quantum Materials Database"}, "values": {"r²SCAN_gap_without_the_coupling_eV": 1.15, "r²SCAN_gap_with_the_coupling_eV": 1.14, "valence_top_at": "near k = (0.46, 0.07, 0.17)", "conduction_bottom_at": "Γ", "valence_spin_splitting_meV": 0, "valence_spin_splitting_coefficient_α_eV_Å": 0, "conduction_spin_splitting_meV": 0, "conduction_spin_splitting_coefficient_α_eV_Å": 0}, "ground_state": {"method": "r²SCAN", "program": "dft", "energy_above_hull_meV_per_atom": 96, "magnetic_order": "none"}, "notes_on_the_results": {"notes": ["Without the coupling, neither edge is a threefold level that lies clear of the other bands, so no split-off energy is given."]}, "run_times": {"this_property": ["r²SCAN+SOC single point with band energies (8 atoms, 144 k-points, with a search for the band edges over many further k-points): 11 s on 16 vCPUs (AMD EPYC)."]}}